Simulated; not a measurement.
{"material": "amorphous Si₇₀Al₂₃Ti₇ oxide", "family": "silicate, aluminate and oxynitride glasses", "design": {"Al": 23, "Mg": 0, "Sr": 0, "La": 0, "Y": 0, "Sc": 0, "Ta": 0, "Ti": 7, "nitrogen": 0}, "nominal_atomic_percent": {"Si": 24.26, "Al": 7.97, "Ti": 2.43, "O": 65.34}, "method": "A learned potential (a NEP fitted to r²SCAN) cooled 16 melts of about 401 atoms from 3872 K at 7 K/ps in LAMMPS. Anions were kept from pairing in the melts, and any percentage of N in the name is of the anions. The densities and neighbours are the potential's, at 300 K, over the 16 that stayed amorphous. The mean coordination counts the anions around a cation, which lie within 2.4 Å of Al, 2.1 Å of Si and 2.55 Å of Ti. The neighbours are counted in the same way. The rest are means over small cells, which the potential quenched faster. r²SCAN in the DFT code relaxed the atoms without spin, in a cell whose volume the potential had set, and HSE06 was run on the result. A gap lies between a cell's highest filled and lowest empty levels at Γ, so tail and defect states count. The formation energy is from the elements' crystals and O₂ and N₂ molecules, with no correction. The quench is many orders of magnitude faster than any real melt's, and the glass has no hydrogen or pores, so a deposited film may be denser or lighter. This composition may crystallise or unmix when it is really melted.", "check_against_measurements": {"summary": "This method's density was compared with 56 measurements on bulk silicate, aluminate and oxynitride glasses, of which 23 were new after the potential's last refit. It was 4% low on average and 11% low at worst, in the only glass with Ta, and a change between two glasses was off by 3.7% (root mean square). Only one glass had Ti, and every one with nitrogen also had Mg, Sr, Sc, Y or La. The number density is the same quantity over the known mean mass, so it has the same errors. No deposited film was compared, and nor was any gap, formation energy or coordination number.", "properties": {"density": {"bar": "met", "least_change_taken_as_resolved": "8%"}, "number density": {"bar": "met", "least_change_taken_as_resolved": "8%"}}}, "density_g_per_cm3": {"mean": 2.313, "standard_error": 0.009}, "atoms_per_nm3": {"mean": 67.683, "standard_error": 0.253}, "mean_coordination": {"mean": 4.057, "standard_error": 0.005}, "formation_energy_ev_per_atom": {"mean": -2.952, "standard_error": 0.005}, "r2scan_gap_ev": {"mean": 3.51, "standard_error": 0.104}, "hse06_gap_ev": {"mean": 4.896, "standard_error": 0.106}, "each_glass_density_g_per_cm3": [2.33, 2.256, 2.331, 2.291, 2.276, 2.345, 2.251, 2.34, 2.308, 2.36, 2.298, 2.312, 2.34, 2.367, 2.311, 2.294], "neighbours": {"Al": {"O": {"number": 4.102, "distance_angstrom": 1.791}}, "Si": {"O": {"number": 4.001, "distance_angstrom": 1.626}}, "Ti": {"O": {"number": 4.468, "distance_angstrom": 1.899}}}, "small_cells": {"asked": 6, "relaxed": 6, "with_hse06": 6, "whose_relaxation_ended_early": 0, "with_crystalline_order": 0}, "run_times": ["a learned potential's quench at 7 K/ps in LAMMPS, 4 melts to a run, 4 runs (401 atoms): 4,444 to 4,530 s each on 4 vCPUs (AMD EPYC).", "a learned potential's quench of 6 small cells in LAMMPS (78 atoms): 210 s on 4 vCPUs (AMD EPYC).", "r²SCAN relaxation, 6 runs (78 atoms): 27 to 64 s each on 16 vCPUs (AMD EPYC, Intel Xeon).", "r²SCAN single point, 6 runs (78 atoms): 9 to 15 s each on 16 vCPUs (Intel Xeon).", "HSE06 single point, 6 runs (78 atoms): 15 to 35 s each on 16 vCPUs (AMD EPYC, Intel Xeon)."]}